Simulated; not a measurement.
{"material": "amorphous Ti₀.₇Ba₀.₃O₁.₇ on 4H-SiC", "family": "amorphous insulators on GaN and silicon carbide", "design": {"channel": "4H-SiC", "host": "Ti", "guest": "Ba", "share": 0.3, "nitrogen": 0}, "what": "one periodic stack of amorphous Ti₀.₇Ba₀.₃O₁.₇ and 4H-SiC(0001), with two interfaces", "formula": "Ba10Ti24C120H24O70Si120", "method": "Quenched from the melt with the learned potential PET-MAD, and partly relaxed in r²SCAN with the channel's inner planes held. The barriers use this stack's line-up, HSE06 edges for the channel, and dielectric-dependent PBE0 edges for the vibrating glass. The channel is two mirrored halves, whose backs are capped with hydrogen and face each other across a gap.", "check_against_measurements": {"summary": "Barriers for holes were compared with 18 photoemission values from three groups, mostly of simple oxides on GaN. A change of insulator within one group's values was 0.63 eV off, against 1.03 eV for predicting no change, but among the metal oxides alone it was hardly better than predicting no change. Barriers for electrons failed the same check (1.6 eV off, no better than no change), and oxynitrides, the interface's own dipole and the other properties are unchecked.", "properties": {"barrier for holes": {"bar": "missed, with an error in a change of 0.63 eV, where 0.5 was allowed and predicting no change gives 1.03", "least_change_taken_as_resolved": "0.65 eV"}}, "failed": {"barrier for electrons": "an error in a change of 1.63 eV, against a bar of 0.50 and 1.60 for predicting no change"}}, "known_limit": "Against 12 measured cases on GaN and SiC, ten of this method's conduction edges were within about 0.8 eV, as often high as low. MgO's was about 3 eV too low, and that of an oxide of Al and Ti 1.5 eV too high. So a change in the barrier for electrons between insulators was no better than predicting none.", "caveats": ["By our own rule, a cell is partly crystallised if its cations' strongest Bragg peak is over half a perfect crystal's. Glassy ones have 0.15 to 0.4 of it, and some lie between.", "The hybrid's gaps of these glasses can miss those of real films by about 2 eV either way. Silica's is 9.9 eV against a measured 8.9 (Afanas'ev and Stesmans, 2000), and MgO's barriers on GaN are 2.3 eV for holes and 0.1 for electrons, against a measured 1.2 and 2.8 (Supardan and colleagues, 2019)."], "quench_ps": 13.8, "partly_crystallised": false, "strongest_bragg_peak_of_the_cations": 0.231, "barriers_ev": {"electrons": -0.461, "holes": 2.714}, "r2scan_gap_at_one_k_point_ev": 1.413, "largest_force_left_ev_angstrom": 0.319, "structure_from_learned_potential": {"lattice_angstrom": [[9.228, 5.328, 0.0], [-9.228, 5.328, 0.0], [0.0, 0.0, 46.14]], "sites_fractional": [["Si", 0.0017, 0.5002, 0.5941], ["Si", 0.16, 0.8322, 0.5968], ["Si", 0.9965, 0.0017, 0.5956], ["Si", 0.1626, 0.333, 0.5948], ["Si", 0.3356, 0.6725, 0.5948], ["Si", 0.3345, 0.1714, 0.5942], ["Si", 0.4993, 0.5017, 0.5938], ["Si", 0.6648, 0.8354, 0.5923], ["Si", 0.4995, 0.0035, 0.5929], ["Si", 0.6644, 0.335, 0.5931], ["Si", 0.8308, 0.6704, 0.5934], ["Si", 0.8307, 0.1674, 0.5922], ["C", 0.1666, 0.6682, 0.5814], ["C", 0.33, 0.0005, 0.5815], ["C", 0.166, 0.169, 0.5811], ["C", 0.3313, 0.5016, 0.5817], ["C", 0.499, 0.8364, 0.5796], ["C", 0.4999, 0.3369, 0.5796], ["C", 0.664, 0.6677, 0.5796], ["C", 0.831, 0.0016, 0.5799], ["C", 0.6654, 0.1694, 0.5794], ["C", 0.8343, 0.5026, 0.5813], ["C", 0.9976, 0.835, 0.5806], ["C", 0.9987, 0.3338, 0.5797], ["Si", 0.1667, 0.6672, 0.5401], ["Si", 0.3319, 0.9996, 0.5401], ["Si", 0.1664, 0.1669, 0.54], ["Si", 0.3327, 0.5001, 0.54], ["Si", 0.4995, 0.8337, 0.5391], ["Si", 0.4998, 0.3339, 0.5392], ["Si", 0.6663, 0.6668, 0.5391], ["Si", 0.8332, 0.0001, 0.5393], ["Si", 0.6663, 0.167, 0.5389], ["Si", 0.8339, 0.5007, 0.5397], ["Si", 0.9999, 0.8339, 0.5399], ["Si", 0.0001, 0.3335, 0.5392], ["C", 0.1667, 0.5, 0.5258], ["C", 0.3333, 0.8333, 0.5258], ["C", 0.1667, 1.0, 0.5258], ["C", 0.3333, 0.3333, 0.5258], ["C", 0.5, 0.6667, 0.5258], ["C", 0.5, 0.1667, 0.5258], ["C", 0.6667, 0.5, 0.5258], ["C", 0.8333, 0.8333, 0.5258], ["C", 0.6667, 1.0, 0.5258], ["C", 0.8333, 0.3333, 0.5258], ["C", 0.0, 0.6667, 0.5258], ["C", 0.0, 0.1667, 0.5258], ["Si", 0.1667, 0.5, 0.4848], ["Si", 0.3333, 0.8333, 0.4848], ["Si", 0.1667, 1.0, 0.4848], ["Si", 0.3333, 0.3333, 0.4848], ["Si", 0.5, 0.6667, 0.4848], ["Si", 0.5, 0.1667, 0.4848], ["Si", 0.6667, 0.5, 0.4848], ["Si", 0.8333, 0.8333, 0.4848], ["Si", 0.6667, 1.0, 0.4848], ["Si", 0.8333, 0.3333, 0.4848], ["Si", 0.0, 0.6667, 0.4848], ["Si", 0.0, 0.1667, 0.4848], ["C", 0.1667, 0.6667, 0.4711], ["C", 0.3333, 0.0, 0.4711], ["C", 0.1667, 0.1667, 0.4711], ["C", 0.3333, 0.5, 0.4711], ["C", 0.5, 0.8333, 0.4711], ["C", 0.5, 0.3333, 0.4711], ["C", 0.6667, 0.6667, 0.4711], ["C", 0.8333, 0.0, 0.4711], ["C", 0.6667, 0.1667, 0.4711], ["C", 0.8333, 0.5, 0.4711], ["C", 0.0, 0.8333, 0.4711], ["C", 0.0, 0.3333, 0.4711], ["Si", 0.1667, 0.6667, 0.4302], ["Si", 0.3333, 0.0, 0.4302], ["Si", 0.1667, 0.1667, 0.4302], ["Si", 0.3333, 0.5, 0.4302], ["Si", 0.5, 0.8333, 0.4302], ["Si", 0.5, 0.3333, 0.4302], ["Si", 0.6667, 0.6667, 0.4302], ["Si", 0.8333, 0.0, 0.4302], ["Si", 0.6667, 0.1667, 0.4302], ["Si", 0.8333, 0.5, 0.4302], ["Si", 0.0, 0.8333, 0.4302], ["Si", 0.0, 0.3333, 0.4302], ["C", 1.0, 0.5, 0.4167], ["C", 0.1667, 0.8333, 0.4167], ["C", 0.0, 0.0, 0.4167], ["C", 0.1667, 0.3333, 0.4167], ["C", 0.3333, 0.6667, 0.4167], ["C", 0.3333, 0.1667, 0.4167], ["C", 0.5, 0.5, 0.4167], ["C", 0.6667, 0.8333, 0.4167], ["C", 0.5, 1.0, 0.4167], ["C", 0.6667, 0.3333, 0.4167], ["C", 0.8333, 0.6667, 0.4167], ["C", 0.8333, 0.1667, 0.4167], ["Si", 1.0, 0.5, 0.3757], ["Si", 0.1667, 0.8333, 0.3757], ["Si", 0.0, 0.0, 0.3757], ["Si", 0.1667, 0.3333, 0.3757], ["Si", 0.3333, 0.6667, 0.3757], ["Si", 0.3333, 0.1667, 0.3757], ["Si", 0.5, 0.5, 0.3757], ["Si", 0.6667, 0.8333, 0.3757], ["Si", 0.5, 1.0, 0.3757], ["Si", 0.6667, 0.3333, 0.3757], ["Si", 0.8333, 0.6667, 0.3757], ["Si", 0.8333, 0.1667, 0.3757], ["C", 0.1667, 0.6667, 0.362], ["C", 0.3333, 0.0, 0.362], ["C", 0.1667, 0.1667, 0.362], ["C", 0.3333, 0.5, 0.362], ["C", 0.5, 0.8333, 0.362], ["C", 0.5, 0.3333, 0.362], ["C", 0.6667, 0.6667, 0.362], ["C", 0.8333, 0.0, 0.362], ["C", 0.6667, 0.1667, 0.362], ["C", 0.8333, 0.5, 0.362], ["C", 0.0, 0.8333, 0.362], ["C", 0.0, 0.3333, 0.362], ["H", 0.1667, 0.6667, 0.3388], ["H", 0.3333, 0.0, 0.3388], ["H", 0.1667, 0.1667, 0.3388], ["H", 0.3333, 0.5, 0.3388], ["H", 0.5, 0.8333, 0.3388], ["H", 0.5, 0.3333, 0.3388], ["H", 0.6667, 0.6667, 0.3388], ["H", 0.8333, 0.0, 0.3388], ["H", 0.6667, 0.1667, 0.3388], ["H", 0.8333, 0.5, 0.3388], ["H", 0.0, 0.8333, 0.3388], ["H", 0.0, 0.3333, 0.3388], ["Si", 0.0005, 0.5015, 0.0001], ["Si", 0.1662, 0.8339, 0.0011], ["Si", 0.0025, 0.9996, 0.0013], ["Si", 0.1641, 0.333, 0.9979], ["Si", 0.3312, 0.6685, 0.998], ["Si", 0.3316, 0.1696, 0.0024], ["Si", 0.501, 0.5012, 0.9984], ["Si", 0.6682, 0.8334, 0.9996], ["Si", 0.4983, 0.0061, 0.9973], ["Si", 0.6711, 0.3342, 0.0009], ["Si", 0.8317, 0.665, 0.0], ["Si", 0.836, 0.1623, 0.9992], ["C", 0.1671, 0.6673, 0.0138], ["C", 0.3332, 0.0012, 0.0139], ["C", 0.165, 0.1686, 0.0144], ["C", 0.3337, 0.5016, 0.0118], ["C", 0.5, 0.8367, 0.011], ["C", 0.503, 0.336, 0.0137], ["C", 0.6655, 0.6665, 0.0134], ["C", 0.8343, 0.998, 0.0141], ["C", 0.6684, 0.1654, 0.0125], ["C", 0.8349, 0.5011, 0.0142], ["C", 0.9988, 0.8315, 0.014], ["C", 0.9985, 0.3332, 0.0129], ["Si", 0.1669, 0.6664, 0.0545], ["Si", 0.3337, 1.0, 0.0547], ["Si", 0.166, 0.1673, 0.0548], ["Si", 0.3335, 0.5004, 0.0535], ["Si", 0.4998, 0.8341, 0.0534], ["Si", 0.5008, 0.3345, 0.0546], ["Si", 0.6661, 0.6665, 0.0543], ["Si", 0.8334, 0.9997, 0.0547], ["Si", 0.6669, 0.166, 0.054], ["Si", 0.8338, 0.5002, 0.0548], ["Si", 0.9995, 0.8328, 0.0548], ["Si", 0.9997, 0.3332, 0.054], ["C", 0.1667, 0.5, 0.0681], ["C", 0.3333, 0.8333, 0.0681], ["C", 0.1667, 1.0, 0.0681], ["C", 0.3333, 0.3333, 0.0681], ["C", 0.5, 0.6667, 0.0681], ["C", 0.5, 0.1667, 0.0681], ["C", 0.6667, 0.5, 0.0681], ["C", 0.8333, 0.8333, 0.0681], ["C", 0.6667, 1.0, 0.0681], ["C", 0.8333, 0.3333, 0.0681], ["C", 0.0, 0.6667, 0.0681], ["C", 0.0, 0.1667, 0.0681], ["Si", 0.1667, 0.5, 0.1091], ["Si", 0.3333, 0.8333, 0.1091], ["Si", 0.1667, 1.0, 0.1091], ["Si", 0.3333, 0.3333, 0.1091], ["Si", 0.5, 0.6667, 0.1091], ["Si", 0.5, 0.1667, 0.1091], ["Si", 0.6667, 0.5, 0.1091], ["Si", 0.8333, 0.8333, 0.1091], ["Si", 0.6667, 1.0, 0.1091], ["Si", 0.8333, 0.3333, 0.1091], ["Si", 0.0, 0.6667, 0.1091], ["Si", 0.0, 0.1667, 0.1091], ["C", 0.1667, 0.6667, 0.1228], ["C", 0.3333, 0.0, 0.1228], ["C", 0.1667, 0.1667, 0.1228], ["C", 0.3333, 0.5, 0.1228], ["C", 0.5, 0.8333, 0.1228], ["C", 0.5, 0.3333, 0.1228], ["C", 0.6667, 0.6667, 0.1228], ["C", 0.8333, 0.0, 0.1228], ["C", 0.6667, 0.1667, 0.1228], ["C", 0.8333, 0.5, 0.1228], ["C", 0.0, 0.8333, 0.1228], ["C", 0.0, 0.3333, 0.1228], ["Si", 0.1667, 0.6667, 0.1637], ["Si", 0.3333, 0.0, 0.1637], ["Si", 0.1667, 0.1667, 0.1637], ["Si", 0.3333, 0.5, 0.1637], ["Si", 0.5, 0.8333, 0.1637], ["Si", 0.5, 0.3333, 0.1637], ["Si", 0.6667, 0.6667, 0.1637], ["Si", 0.8333, 0.0, 0.1637], ["Si", 0.6667, 0.1667, 0.1637], ["Si", 0.8333, 0.5, 0.1637], ["Si", 0.0, 0.8333, 0.1637], ["Si", 0.0, 0.3333, 0.1637], ["C", 1.0, 0.5, 0.1772], ["C", 0.1667, 0.8333, 0.1772], ["C", 0.0, 0.0, 0.1772], ["C", 0.1667, 0.3333, 0.1772], ["C", 0.3333, 0.6667, 0.1772], ["C", 0.3333, 0.1667, 0.1772], ["C", 0.5, 0.5, 0.1772], ["C", 0.6667, 0.8333, 0.1772], ["C", 0.5, 1.0, 0.1772], ["C", 0.6667, 0.3333, 0.1772], ["C", 0.8333, 0.6667, 0.1772], ["C", 0.8333, 0.1667, 0.1772], ["Si", 1.0, 0.5, 0.2183], ["Si", 0.1667, 0.8333, 0.2183], ["Si", 0.0, 0.0, 0.2183], ["Si", 0.1667, 0.3333, 0.2183], ["Si", 0.3333, 0.6667, 0.2183], ["Si", 0.3333, 0.1667, 0.2183], ["Si", 0.5, 0.5, 0.2183], ["Si", 0.6667, 0.8333, 0.2183], ["Si", 0.5, 1.0, 0.2183], ["Si", 0.6667, 0.3333, 0.2183], ["Si", 0.8333, 0.6667, 0.2183], ["Si", 0.8333, 0.1667, 0.2183], ["C", 0.1667, 0.6667, 0.232], ["C", 0.3333, 0.0, 0.232], ["C", 0.1667, 0.1667, 0.232], ["C", 0.3333, 0.5, 0.232], ["C", 0.5, 0.8333, 0.232], ["C", 0.5, 0.3333, 0.232], ["C", 0.6667, 0.6667, 0.232], ["C", 0.8333, 0.0, 0.232], ["C", 0.6667, 0.1667, 0.232], ["C", 0.8333, 0.5, 0.232], ["C", 0.0, 0.8333, 0.232], ["C", 0.0, 0.3333, 0.232], ["H", 0.1667, 0.6667, 0.2551], ["H", 0.3333, 0.0, 0.2551], ["H", 0.1667, 0.1667, 0.2551], ["H", 0.3333, 0.5, 0.2551], ["H", 0.5, 0.8333, 0.2551], ["H", 0.5, 0.3333, 0.2551], ["H", 0.6667, 0.6667, 0.2551], ["H", 0.8333, 0.0, 0.2551], ["H", 0.6667, 0.1667, 0.2551], ["H", 0.8333, 0.5, 0.2551], ["H", 0.0, 0.8333, 0.2551], ["H", 0.0, 0.3333, 0.2551], ["O", 0.6948, 0.8353, 0.7293], ["O", 0.6868, 0.282, 0.8329], ["Ti", 0.4098, 0.1279, 0.9394], ["Ti", 0.6589, 0.9409, 0.7609], ["Ba", 0.9952, 0.7195, 0.768], ["O", 0.3259, 0.1764, 0.9674], ["O", 0.0046, 0.4846, 0.6303], ["Ti", 0.8654, 0.4161, 0.8162], ["O", 0.5066, 0.5047, 0.6299], ["O", 0.0719, 0.7406, 0.9152], ["O", 0.3277, 0.2947, 0.6799], ["O", 0.9183, 0.8901, 0.9171], ["O", 0.2449, 0.6486, 0.7266], ["O", 0.3493, 0.8423, 0.6788], ["O", 0.825, 0.3308, 0.6728], ["O", 0.1328, 0.1937, 0.7466], ["Ti", 0.6736, 0.6858, 0.652], ["O", 0.1553, 0.3285, 0.9634], ["O", 0.4653, 0.583, 0.7328], ["O", 0.8096, 0.4537, 0.7832], ["Ti", 0.7884, 0.0417, 0.8706], ["O", 0.6053, 0.0104, 0.8646], ["O", 0.4467, 0.2844, 0.7605], ["Ti", 0.4897, 0.854, 0.6541], ["O", 0.5059, 0.2966, 0.922], ["O", 0.2512, 0.9869, 0.7751], ["O", 0.9905, 0.3275, 0.7526], ["Ti", 0.1069, 0.3109, 0.7779], ["O", 0.3374, 0.0576, 0.7202], ["O", 0.0436, 0.3245, 0.6896], ["Ti", 0.641, 0.6427, 0.7146], ["Ti", 0.3832, 0.9289, 0.7846], ["O", 0.2772, 0.4764, 0.7774], ["Ti", 0.2859, 0.1368, 0.7493], ["O", 0.7328, 0.5823, 0.7366], ["Ba", 0.2994, 0.3943, 0.9212], ["Ba", 0.2414, 0.6662, 0.8427], ["O", 0.079, 0.1641, 0.8112], ["O", 0.005, 0.512, 0.9642], ["O", 0.6004, 0.5227, 0.6795], ["O", 0.2399, 0.4168, 0.8536], ["O", 0.1072, 0.7949, 0.7141], ["O", 0.6528, 0.824, 0.628], ["O", 0.3581, 0.6967, 0.6302], ["Ti", 0.6706, 0.485, 0.9439], ["O", 0.5458, 0.7695, 0.7796], ["O", 0.8288, 0.1794, 0.6284], ["Ti", 0.9801, 0.2019, 0.7212], ["O", 0.3512, 0.1923, 0.6292], ["O", 0.1612, 0.8314, 0.9656], ["O", 0.7958, 0.094, 0.8265], ["Ti", 0.0728, 0.2871, 0.8417], ["O", 0.6847, 0.8391, 0.9638], ["Ba", 0.9547, 0.63, 0.671], ["Ti", 0.6186, 0.09, 0.8279], ["O", 0.8421, 0.1396, 0.964], ["O", 0.9474, 0.0495, 0.6966], ["O", 0.5597, 0.7553, 0.6778], ["Ti", 0.1519, 0.6472, 0.9403], ["O", 0.6529, 0.3251, 0.6284], ["O", 0.5176, 0.0118, 0.6286], ["O", 0.7992, 0.7813, 0.6825], ["O", 0.8469, 0.9246, 0.8541], ["O", 0.4884, 0.0322, 0.9622], ["Ti", 0.978, 0.3192, 0.6504], ["O", 0.9874, 0.0058, 0.6296], ["O", 0.6559, 0.0229, 0.6733], ["O", 0.8344, 0.0113, 0.7765], ["O", 0.8081, 0.6671, 0.629], ["O", 0.8193, 0.6487, 0.9647], ["Ti", 0.6595, 0.193, 0.6563], ["O", 0.686, 0.3438, 0.9652], ["O", 0.4114, 0.9533, 0.8235], ["O", 0.1522, 0.5405, 0.9118], ["Ba", 0.3074, 0.5225, 0.6827], ["O", 0.2409, 0.0323, 0.9177], ["Ti", 0.75, 0.9424, 0.6956], ["Ba", 0.8804, 0.7106, 0.8731], ["O", 0.538, 0.2203, 0.6783], ["O", 0.7755, 0.098, 0.7248], ["Ba", 0.8598, 0.3181, 0.9221], ["Ti", 0.3577, 0.6599, 0.7563], ["Ti", 0.2945, 0.8547, 0.7155], ["O", 0.313, 0.6731, 0.9626], ["O", 0.7565, 0.5187, 0.9107], ["Ba", 0.1501, 0.0182, 0.6685], ["O", 0.0301, 0.3828, 0.8123], ["O", 0.5146, 0.5029, 0.9625], ["O", 0.0021, 0.9899, 0.9655], ["O", 0.2637, 0.7297, 0.7854], ["Ba", 0.6685, 0.2807, 0.7352], ["Ti", 0.8343, 0.9737, 0.9428], ["Ti", 0.0752, 0.8916, 0.9347], ["O", 0.599, 0.0632, 0.7835], ["Ba", 0.5767, 0.5334, 0.7859], ["O", 0.965, 0.5834, 0.8349], ["Ti", 0.8919, 0.98, 0.8127], ["Ti", 0.4719, 0.3331, 0.6581], ["O", 0.8724, 0.8107, 0.8045], ["O", 0.4456, 0.8866, 0.7448], ["O", 0.9513, 0.2326, 0.8732], ["O", 0.142, 0.8202, 0.6312], ["O", 0.7734, 0.0302, 0.9108], ["O", 0.1408, 0.3346, 0.6306]]}, "structure_after_r2scan": {"lattice_angstrom": [[9.228, 5.328, 0.0], [-9.228, 5.328, 0.0], [0.0, 0.0, 46.14]], "sites_fractional": [["Si", 0.0018, 0.497, 0.5942], ["Si", 0.1599, 0.8289, 0.5967], ["Si", 0.9975, 0.9993, 0.5958], ["Si", 0.1632, 0.3305, 0.5946], ["Si", 0.3352, 0.6693, 0.5945], ["Si", 0.3344, 0.1681, 0.5942], ["Si", 0.4989, 0.4984, 0.5939], ["Si", 0.6651, 0.8323, 0.5923], ["Si", 0.4996, 0.0004, 0.593], ["Si", 0.6645, 0.3317, 0.5934], ["Si", 0.8315, 0.668, 0.5932], ["Si", 0.8307, 0.1644, 0.5918], ["C", 0.1664, 0.6654, 0.5815], ["C", 0.3303, 0.9978, 0.5817], ["C", 0.1664, 0.1664, 0.5811], ["C", 0.3316, 0.4992, 0.5818], ["C", 0.4992, 0.8339, 0.5797], ["C", 0.5002, 0.3341, 0.58], ["C", 0.664, 0.6649, 0.5797], ["C", 0.8315, 0.9988, 0.5801], ["C", 0.6653, 0.1666, 0.5796], ["C", 0.8343, 0.4998, 0.5816], ["C", 0.998, 0.833, 0.5807], ["C", 0.9988, 0.3312, 0.5797], ["Si", 0.1666, 0.6666, 0.54], ["Si", 0.332, 0.9991, 0.5401], ["Si", 0.1665, 0.1665, 0.54], ["Si", 0.3328, 0.4996, 0.5399], ["Si", 0.4996, 0.8334, 0.5391], ["Si", 0.4999, 0.3336, 0.5393], ["Si", 0.6662, 0.6662, 0.5391], ["Si", 0.8332, 0.9996, 0.5393], ["Si", 0.6662, 0.1665, 0.5389], ["Si", 0.8339, 0.5002, 0.5397], ["Si", 0.9999, 0.8335, 0.5399], ["Si", 0.0001, 0.3331, 0.5391], ["C", 0.1667, 0.5, 0.5258], ["C", 0.3333, 0.8333, 0.5258], ["C", 0.1667, 1.0, 0.5258], ["C", 0.3333, 0.3333, 0.5258], ["C", 0.5, 0.6667, 0.5258], ["C", 0.5, 0.1667, 0.5258], ["C", 0.6667, 0.5, 0.5258], ["C", 0.8333, 0.8333, 0.5258], ["C", 0.6667, 1.0, 0.5258], ["C", 0.8333, 0.3333, 0.5258], ["C", 0.0, 0.6667, 0.5258], ["C", 0.0, 0.1667, 0.5258], ["Si", 0.1667, 0.5, 0.4848], ["Si", 0.3333, 0.8333, 0.4848], ["Si", 0.1667, 1.0, 0.4848], ["Si", 0.3333, 0.3333, 0.4848], ["Si", 0.5, 0.6667, 0.4848], ["Si", 0.5, 0.1667, 0.4848], ["Si", 0.6667, 0.5, 0.4848], ["Si", 0.8333, 0.8333, 0.4848], ["Si", 0.6667, 1.0, 0.4848], ["Si", 0.8333, 0.3333, 0.4848], ["Si", 0.0, 0.6667, 0.4848], ["Si", 0.0, 0.1667, 0.4848], ["C", 0.1667, 0.6667, 0.4711], ["C", 0.3333, 0.0, 0.4711], ["C", 0.1667, 0.1667, 0.4711], ["C", 0.3333, 0.5, 0.4711], ["C", 0.5, 0.8333, 0.4711], ["C", 0.5, 0.3333, 0.4711], ["C", 0.6667, 0.6667, 0.4711], ["C", 0.8333, 0.0, 0.4711], ["C", 0.6667, 0.1667, 0.4711], ["C", 0.8333, 0.5, 0.4711], ["C", 0.0, 0.8333, 0.4711], ["C", 0.0, 0.3333, 0.4711], ["Si", 0.1667, 0.6667, 0.4302], ["Si", 0.3333, 0.0, 0.4302], ["Si", 0.1667, 0.1667, 0.4302], ["Si", 0.3333, 0.5, 0.4302], ["Si", 0.5, 0.8333, 0.4302], ["Si", 0.5, 0.3333, 0.4302], ["Si", 0.6667, 0.6667, 0.4302], ["Si", 0.8333, 0.0, 0.4302], ["Si", 0.6667, 0.1667, 0.4302], ["Si", 0.8333, 0.5, 0.4302], ["Si", 0.0, 0.8333, 0.4302], ["Si", 0.0, 0.3333, 0.4302], ["C", 1.0, 0.5, 0.4167], ["C", 0.1667, 0.8333, 0.4167], ["C", 0.0, 0.0, 0.4167], ["C", 0.1667, 0.3333, 0.4167], ["C", 0.3333, 0.6667, 0.4167], ["C", 0.3333, 0.1667, 0.4167], ["C", 0.5, 0.5, 0.4167], ["C", 0.6667, 0.8333, 0.4167], ["C", 0.5, 1.0, 0.4167], ["C", 0.6667, 0.3333, 0.4167], ["C", 0.8333, 0.6667, 0.4167], ["C", 0.8333, 0.1667, 0.4167], ["Si", 1.0, 0.5, 0.3757], ["Si", 0.1667, 0.8333, 0.3757], ["Si", 0.0, 0.0, 0.3757], ["Si", 0.1667, 0.3333, 0.3757], ["Si", 0.3333, 0.6667, 0.3757], ["Si", 0.3333, 0.1667, 0.3757], ["Si", 0.5, 0.5, 0.3757], ["Si", 0.6667, 0.8333, 0.3757], ["Si", 0.5, 1.0, 0.3757], ["Si", 0.6667, 0.3333, 0.3757], ["Si", 0.8333, 0.6667, 0.3757], ["Si", 0.8333, 0.1667, 0.3757], ["C", 0.1667, 0.6667, 0.362], ["C", 0.3333, 0.0, 0.362], ["C", 0.1667, 0.1667, 0.362], ["C", 0.3333, 0.5, 0.362], ["C", 0.5, 0.8333, 0.362], ["C", 0.5, 0.3333, 0.362], ["C", 0.6667, 0.6667, 0.362], ["C", 0.8333, 0.0, 0.362], ["C", 0.6667, 0.1667, 0.362], ["C", 0.8333, 0.5, 0.362], ["C", 0.0, 0.8333, 0.362], ["C", 0.0, 0.3333, 0.362], ["H", 0.1667, 0.6667, 0.3388], ["H", 0.3333, 0.0, 0.3388], ["H", 0.1667, 0.1667, 0.3388], ["H", 0.3333, 0.5, 0.3388], ["H", 0.5, 0.8333, 0.3388], ["H", 0.5, 0.3333, 0.3388], ["H", 0.6667, 0.6667, 0.3388], ["H", 0.8333, 0.0, 0.3388], ["H", 0.6667, 0.1667, 0.3388], ["H", 0.8333, 0.5, 0.3388], ["H", 0.0, 0.8333, 0.3388], ["H", 0.0, 0.3333, 0.3388], ["Si", 0.0015, 0.5014, 0.0004], ["Si", 0.1671, 0.8333, 0.0013], ["Si", 0.0037, 0.0001, 0.0018], ["Si", 0.1645, 0.3327, 0.9982], ["Si", 0.3324, 0.6682, 0.9983], ["Si", 0.3329, 0.1694, 0.0021], ["Si", 0.5016, 0.5006, 0.999], ["Si", 0.6688, 0.8334, 0.9998], ["Si", 0.4994, 0.0061, 0.9978], ["Si", 0.6731, 0.3355, 0.0007], ["Si", 0.833, 0.6653, 0.0003], ["Si", 0.8363, 0.1626, 0.9995], ["C", 0.1681, 0.6671, 0.0139], ["C", 0.3337, 0.0013, 0.0138], ["C", 0.1666, 0.1688, 0.0144], ["C", 0.3343, 0.5012, 0.0118], ["C", 0.5009, 0.8367, 0.0111], ["C", 0.5038, 0.3354, 0.0135], ["C", 0.6663, 0.6667, 0.0133], ["C", 0.835, 0.9981, 0.0142], ["C", 0.6693, 0.1661, 0.0125], ["C", 0.8363, 0.5018, 0.0143], ["C", 0.9999, 0.8318, 0.014], ["C", 0.9991, 0.333, 0.013], ["Si", 0.1669, 0.6664, 0.0546], ["Si", 0.3336, 1.0, 0.0546], ["Si", 0.1663, 0.1673, 0.0548], ["Si", 0.3335, 0.5003, 0.0536], ["Si", 0.5, 0.834, 0.0536], ["Si", 0.501, 0.3342, 0.0545], ["Si", 0.6663, 0.6665, 0.0544], ["Si", 0.8335, 0.9996, 0.0548], ["Si", 0.6671, 0.1663, 0.054], ["Si", 0.8341, 0.5003, 0.0548], ["Si", 0.9996, 0.8327, 0.0548], ["Si", 0.9996, 0.3332, 0.0541], ["C", 0.1667, 0.5, 0.0681], ["C", 0.3333, 0.8333, 0.0681], ["C", 0.1667, 1.0, 0.0681], ["C", 0.3333, 0.3333, 0.0681], ["C", 0.5, 0.6667, 0.0681], ["C", 0.5, 0.1667, 0.0681], ["C", 0.6667, 0.5, 0.0681], ["C", 0.8333, 0.8333, 0.0681], ["C", 0.6667, 1.0, 0.0681], ["C", 0.8333, 0.3333, 0.0681], ["C", 0.0, 0.6667, 0.0681], ["C", 0.0, 0.1667, 0.0681], ["Si", 0.1667, 0.5, 0.1091], ["Si", 0.3333, 0.8333, 0.1091], ["Si", 0.1667, 1.0, 0.1091], ["Si", 0.3333, 0.3333, 0.1091], ["Si", 0.5, 0.6667, 0.1091], ["Si", 0.5, 0.1667, 0.1091], ["Si", 0.6667, 0.5, 0.1091], ["Si", 0.8333, 0.8333, 0.1091], ["Si", 0.6667, 1.0, 0.1091], ["Si", 0.8333, 0.3333, 0.1091], ["Si", 0.0, 0.6667, 0.1091], ["Si", 0.0, 0.1667, 0.1091], ["C", 0.1667, 0.6667, 0.1228], ["C", 0.3333, 0.0, 0.1228], ["C", 0.1667, 0.1667, 0.1228], ["C", 0.3333, 0.5, 0.1228], ["C", 0.5, 0.8333, 0.1228], ["C", 0.5, 0.3333, 0.1228], ["C", 0.6667, 0.6667, 0.1228], ["C", 0.8333, 0.0, 0.1228], ["C", 0.6667, 0.1667, 0.1228], ["C", 0.8333, 0.5, 0.1228], ["C", 0.0, 0.8333, 0.1228], ["C", 0.0, 0.3333, 0.1228], ["Si", 0.1667, 0.6667, 0.1637], ["Si", 0.3333, 0.0, 0.1637], ["Si", 0.1667, 0.1667, 0.1637], ["Si", 0.3333, 0.5, 0.1637], ["Si", 0.5, 0.8333, 0.1637], ["Si", 0.5, 0.3333, 0.1637], ["Si", 0.6667, 0.6667, 0.1637], ["Si", 0.8333, 0.0, 0.1637], ["Si", 0.6667, 0.1667, 0.1637], ["Si", 0.8333, 0.5, 0.1637], ["Si", 0.0, 0.8333, 0.1637], ["Si", 0.0, 0.3333, 0.1637], ["C", 1.0, 0.5, 0.1772], ["C", 0.1667, 0.8333, 0.1772], ["C", 0.0, 0.0, 0.1772], ["C", 0.1667, 0.3333, 0.1772], ["C", 0.3333, 0.6667, 0.1772], ["C", 0.3333, 0.1667, 0.1772], ["C", 0.5, 0.5, 0.1772], ["C", 0.6667, 0.8333, 0.1772], ["C", 0.5, 1.0, 0.1772], ["C", 0.6667, 0.3333, 0.1772], ["C", 0.8333, 0.6667, 0.1772], ["C", 0.8333, 0.1667, 0.1772], ["Si", 1.0, 0.5, 0.2183], ["Si", 0.1667, 0.8333, 0.2183], ["Si", 0.0, 0.0, 0.2183], ["Si", 0.1667, 0.3333, 0.2183], ["Si", 0.3333, 0.6667, 0.2183], ["Si", 0.3333, 0.1667, 0.2183], ["Si", 0.5, 0.5, 0.2183], ["Si", 0.6667, 0.8333, 0.2183], ["Si", 0.5, 1.0, 0.2183], ["Si", 0.6667, 0.3333, 0.2183], ["Si", 0.8333, 0.6667, 0.2183], ["Si", 0.8333, 0.1667, 0.2183], ["C", 0.1667, 0.6667, 0.232], ["C", 0.3333, 0.0, 0.232], ["C", 0.1667, 0.1667, 0.232], ["C", 0.3333, 0.5, 0.232], ["C", 0.5, 0.8333, 0.232], ["C", 0.5, 0.3333, 0.232], ["C", 0.6667, 0.6667, 0.232], ["C", 0.8333, 0.0, 0.232], ["C", 0.6667, 0.1667, 0.232], ["C", 0.8333, 0.5, 0.232], ["C", 0.0, 0.8333, 0.232], ["C", 0.0, 0.3333, 0.232], ["H", 0.1667, 0.6667, 0.2551], ["H", 0.3333, 0.0, 0.2551], ["H", 0.1667, 0.1667, 0.2551], ["H", 0.3333, 0.5, 0.2551], ["H", 0.5, 0.8333, 0.2551], ["H", 0.5, 0.3333, 0.2551], ["H", 0.6667, 0.6667, 0.2551], ["H", 0.8333, 0.0, 0.2551], ["H", 0.6667, 0.1667, 0.2551], ["H", 0.8333, 0.5, 0.2551], ["H", 0.0, 0.8333, 0.2551], ["H", 0.0, 0.3333, 0.2551], ["O", 0.6855, 0.8131, 0.7288], ["O", 0.6825, 0.2447, 0.8299], ["Ti", 0.4069, 0.1182, 0.9394], ["Ti", 0.6612, 0.9147, 0.762], ["Ba", 0.9883, 0.7023, 0.7695], ["O", 0.3278, 0.1762, 0.9669], ["O", 0.0046, 0.4772, 0.6304], ["Ti", 0.8677, 0.3876, 0.8174], ["O", 0.5067, 0.4989, 0.6304], ["O", 0.0696, 0.7312, 0.9154], ["O", 0.3345, 0.2835, 0.6808], ["O", 0.913, 0.8797, 0.918], ["O", 0.246, 0.6231, 0.7255], ["O", 0.3486, 0.8259, 0.6791], ["O", 0.8286, 0.3201, 0.6735], ["O", 0.1406, 0.1764, 0.746], ["Ti", 0.6707, 0.6753, 0.6514], ["O", 0.1553, 0.3266, 0.9637], ["O", 0.4637, 0.5574, 0.7323], ["O", 0.821, 0.4362, 0.7844], ["Ti", 0.8043, 0.0569, 0.8711], ["O", 0.6109, 0.0067, 0.8677], ["O", 0.4498, 0.2546, 0.7616], ["Ti", 0.4908, 0.8443, 0.6537], ["O", 0.5117, 0.2852, 0.9225], ["O", 0.2485, 0.9604, 0.7762], ["O", 0.9942, 0.3073, 0.7523], ["Ti", 0.1138, 0.294, 0.7775], ["O", 0.3383, 0.0335, 0.7211], ["O", 0.0445, 0.3019, 0.689], ["Ti", 0.641, 0.6225, 0.7142], ["Ti", 0.3772, 0.8961, 0.7849], ["O", 0.2855, 0.4583, 0.7783], ["Ti", 0.2863, 0.1112, 0.7499], ["O", 0.7323, 0.5653, 0.7376], ["Ba", 0.3029, 0.3819, 0.9227], ["Ba", 0.2265, 0.622, 0.844], ["O", 0.0886, 0.1493, 0.8071], ["O", 0.0081, 0.5111, 0.9642], ["O", 0.6054, 0.5092, 0.6792], ["O", 0.23, 0.3739, 0.8569], ["O", 0.1038, 0.7689, 0.7158], ["O", 0.6521, 0.8178, 0.6282], ["O", 0.3572, 0.6896, 0.6301], ["Ti", 0.6728, 0.4924, 0.9442], ["O", 0.5462, 0.7416, 0.7794], ["O", 0.828, 0.173, 0.6282], ["Ti", 0.985, 0.1822, 0.7209], ["O", 0.3513, 0.1852, 0.6294], ["O", 0.1622, 0.8282, 0.9656], ["O", 0.7585, 0.012, 0.8263], ["Ti", 0.0682, 0.2458, 0.8426], ["O", 0.6856, 0.8396, 0.9637], ["Ba", 0.9552, 0.6213, 0.6698], ["Ti", 0.6029, 0.0497, 0.8291], ["O", 0.841, 0.1385, 0.9641], ["O", 0.9482, 0.0242, 0.6982], ["O", 0.5574, 0.7413, 0.6774], ["Ti", 0.1564, 0.6425, 0.9403], ["O", 0.6537, 0.3183, 0.629], ["O", 0.5188, 0.0054, 0.629], ["O", 0.795, 0.7643, 0.6831], ["O", 0.9613, 0.0316, 0.8556], ["O", 0.4901, 0.03, 0.9625], ["Ti", 0.9783, 0.3095, 0.6502], ["O", 0.9901, 0.0028, 0.63], ["O", 0.6588, 0.0111, 0.6735], ["O", 0.8416, 0.9765, 0.7752], ["O", 0.81, 0.6639, 0.6291], ["O", 0.8237, 0.6518, 0.9648], ["Ti", 0.6626, 0.1824, 0.656], ["O", 0.6935, 0.3509, 0.9651], ["O", 0.4034, 0.9148, 0.8246], ["O", 0.1576, 0.5354, 0.9115], ["Ba", 0.3064, 0.506, 0.6801], ["O", 0.2336, 0.025, 0.9181], ["Ti", 0.7494, 0.9256, 0.6958], ["Ba", 0.9004, 0.7219, 0.8723], ["O", 0.5404, 0.2071, 0.6786], ["O", 0.7789, 0.0784, 0.7254], ["Ba", 0.8562, 0.3178, 0.923], ["Ti", 0.3601, 0.6359, 0.7551], ["Ti", 0.2908, 0.8276, 0.716], ["O", 0.3156, 0.6717, 0.9628], ["O", 0.7389, 0.5357, 0.9092], ["Ba", 0.1546, 0.01, 0.6678], ["O", 0.0308, 0.3526, 0.8127], ["O", 0.5153, 0.5007, 0.9628], ["O", 0.0038, 0.9906, 0.9658], ["O", 0.2579, 0.7002, 0.7852], ["Ba", 0.6736, 0.2581, 0.7348], ["Ti", 0.8406, 0.9735, 0.9441], ["Ti", 0.0716, 0.8819, 0.9352], ["O", 0.5937, 0.029, 0.7839], ["Ba", 0.5696, 0.5006, 0.7856], ["O", 0.9589, 0.5518, 0.8375], ["Ti", 0.9016, 0.9693, 0.813], ["Ti", 0.4762, 0.3214, 0.658], ["O", 0.874, 0.7928, 0.8147], ["O", 0.4396, 0.8567, 0.7455], ["O", 0.92, 0.2507, 0.8662], ["O", 0.1423, 0.815, 0.6312], ["O", 0.8064, 0.049, 0.9101], ["O", 0.1431, 0.3302, 0.6306]]}, "definitions": "The barrier for holes is the channel's valence edge less the insulator's, and that for electrons is the insulator's conduction edge less the channel's. By our own rule, the glass's valence edge passes over one filled level for every 20 anions, which in oxides usually puts it 0.2 to 0.7 eV under the highest, and with nitrogen can put it further. Its conduction edge passes over up to as many empty levels that are spread over fewer than ten atoms.", "run_times": ["r²SCAN and HSE06 on the channel's crystal (8 atoms): 8 s on 16 vCPUs (Intel Xeon).", "melt, quench and vibrations of the glass with PET-MAD, 6 runs (100 atoms): 985 to 2,118 s each on 4 vCPUs (AMD EPYC, Intel Xeon).", "r²SCAN relaxation of the glass in the DFT code, 6 runs (100 atoms): 268 to 1,033 s each on 16 vCPUs (Intel Xeon).", "levels of the glass in the DFT code, once with HSE06 and twice with dielectric-dependent PBE0, 6 runs (100 atoms): 433 to 923 s each on 16 vCPUs (Intel Xeon).", "melt and quench of the insulator on the channel with PET-MAD, 10 runs (272 atoms): 665 to 1,252 s each on 16 vCPUs (AMD EPYC, Intel Xeon).", "r²SCAN relaxation of the stack in the DFT code, 10 runs (368 atoms): 292 to 510 s each on 16 vCPUs (Intel Xeon)."]}